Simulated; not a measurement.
{"formula": "YAgAu2Ga2", "space_group": "P-3m1", "property": "electric field gradients and quadrupole couplings", "method": {"name": "r²SCAN", "program": "dft", "known_error": "These runs use's own PAW data, which differ from the ground state's."}, "notes": ["The gradients are for atoms at rest. Vzz is the tensor's principal value of largest size. A coupling is the size of eQVzz/h, for the isotope's tabulated quadrupole moment Q (Stone, IAEA, INDC(NDS)-0833, 2021).", "Spin–orbit coupling is left out, which can move the gradients at and beside Au. In our tests it moved some heavy elements' by next to nothing, and Bi's in Bi₂Se₃ by over half."], "caution": "Some of these results are doubtful; see the notes after them.", "structure": {"cell": {"a": 4.442, "c": 6.693}, "sites": [["Y", "1a", 0, 0, 0], ["Ag", "1b", 0, 0, 0.5], ["Au", "2d", "1/3", "2/3", 0.2686], ["Ga", "2d", "1/3", "2/3", 0.7084]], "relaxed_in": "r²SCAN", "starting_structure": "a calculated one from the Alexandria database"}, "values": {"sites": {"Y": {"Vzz_1e21_V_per_m2": -1.94, "asymmetry": 0.0}, "Ag": {"Vzz_1e21_V_per_m2": null}, "Au": {"Vzz_1e21_V_per_m2": 16.1, "asymmetry": 0.0, "Vzz_axis": "along c", "isotope": "197Au", "quadrupole_coupling_size_MHz": 212, "highest_NQR_line_MHz": 106}, "Ga": {"Vzz_1e21_V_per_m2": 8.71, "asymmetry": 0.0, "isotope": "69Ga", "quadrupole_coupling_size_MHz": 36.0, "highest_NQR_line_MHz": 18.0}}}, "ground_state": {"method": "r²SCAN", "program": "dft", "energy_above_hull_meV_per_atom": 23, "magnetic_order": "none"}, "notes_on_the_results": {"notes": ["In 10²¹ V/m², Vzz comes out as +0.23 (asymmetry 0.00) at Ag. That isn't given as a value, since it changes much with the k-points.", "By Löwdin's projections in the DFT code, Au's d orbitals hold 9.58 electrons, and dxy + dx²−y² − (dxz + dyz)/2 − dz² is −0.05, with z along the axis of Vzz. These counts move charge from anions to cations, so they compare only between sites with like neighbours, and to about 0.03 electron. A positive imbalance makes Vzz more positive, but uneven p orbitals, which aren't counted, often outweigh it.", "The gradient at Au is less sure than the known error says. Those of linear gold(I) were 11 to 38% too small, and those of square-planar gold(III) up to 1.9 mm/s off, most of all where the measured one is near zero.", "At Y and Ga, a coarser mesh of k-points may change the gradient by up to a quarter, or by 0.04 × 10²¹ V/m² where it is small."]}, "run_times": {"this_property": ["r²SCAN single point with electric field gradients (6 atoms, 3,600 k-points): 37 s on 4 vCPUs (Intel Xeon).", "r²SCAN single point with electric field gradients on a coarser k-mesh as a check (6 atoms, 1,960 k-points): 34 s on 4 vCPUs (Intel Xeon).", "r²SCAN single point (6 atoms, 972 k-points): 21 s on 4 vCPUs (AMD EPYC).", "Together these used 6.1 vCPU-minutes."]}}